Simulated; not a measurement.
{"formula": "HgGa4Sb4Te", "space_group": "R3m", "property": "surface energy and band edges", "of": {"face": "(1 1 -2 0)", "termination": "HgGa4Sb4Te, with HgGa4Sb4Te at 2.18 Å beneath it as cut"}, "method": {"name": "r²SCAN+rVV10 on a slab, with HSE06 for the band edges that are marked so", "program": "dft", "known_error": "In our tests on ten faces, ionisation energies were on average 0.4 eV off in HSE06 and 0.8 in r²SCAN, and up to 1.1 and 1.7 too low (MgO), and seven faces' affinities 0.3 and 0.4 eV off on average, and up to 0.9 and 1.2; the surface energy is untested."}, "notes": ["The cut breaks 5.9 Ga–Sb (2.65 to 2.66 Å) and 1.5 Hg–Te (2.83 Å) bonds per nm², for the two new faces together.", "The slab is bare and stoichiometric. A learned potential (PET-OMat) chose its cut and starting positions, from which r²SCAN+rVV10 relaxed it, with its middle held. A reconstruction may have been missed.", "The remaining notes are on the crystal's structure and ground state.", "Without spin–orbit coupling, a narrow gap in r²SCAN+rVV10 of a compound of Sb, Te, Hg or Tl can be too wide as well as too narrow.", "With spin–orbit coupling a gap in r²SCAN+rVV10 is usually too narrow, so it needn't be nearer the real one than the gap without."], "caution": "Some of these results are doubtful; see the notes after them.", "structure": {"cell": {"a": 4.352, "c": 54.059}, "sites": [["Hg", "3a", 0, 0, 0], ["Ga", "3a", 0, 0, 0.196], ["Ga", "3a", 0, 0, 0.3993], ["Ga", "3a", 0, 0, 0.594], ["Ga", "3a", 0, 0, 0.7976], ["Sb", "3a", 0, 0, 0.0502], ["Sb", "3a", 0, 0, 0.245], ["Sb", "3a", 0, 0, 0.4483], ["Sb", "3a", 0, 0, 0.8466], ["Te", "3a", 0, 0, 0.6425]], "relaxed_in": "r²SCAN+rVV10", "starting_structure": "a calculated one, made by putting other elements into a structure from the Materials Project or the Crystallography Open Database and relaxing it with the learned potential PET-OMat", "slab": {"atoms": 80, "thickness_A": 17.4, "surface_cell": {"a": 7.54, "b": 18.19, "gamma": 82.1}}}, "values": {"surface_energy_J_per_m2": 0.57, "ionisation_energy_eV": 4.67, "electron_affinity_eV": 4.45, "ionisation_energy_hse06_eV": 4.82, "electron_affinity_hse06_eV": 4.24, "gap_at_face_eV": 0.21, "tensile_surface_stress_averaged_over_directions_N_per_m": 0.6, "outer_atoms_move_out_from_slab_middle_A": {"Sb": 0.23, "Ga": -0.55, "Te": 0.52, "Hg": -0.31}}, "ground_state": {"method": "r²SCAN+rVV10", "program": "dft", "energy_above_hull_meV_per_atom": 15, "magnetic_order": "none"}, "notes_on_the_results": {"notes": ["The values leave out spin–orbit coupling, which takes the crystal's gap from 0.21 to 0.00 eV, and can move both band edges. If it inverts the bands, the real face may have states that cross the gap."]}, "run_times": {"this_property": ["The learned potential PET-OMat, first guess at the structure, which DFT may not use (10 atoms): 8 s on 4 vCPUs (Intel Xeon).", "The learned potential PET-OMat, screening and relaxations of candidate slabs, 4 runs (at most 128 atoms): from 44 s (1 face) to 4.7 min (14 faces) on 16 vCPUs, summing to 7.9 min.", "r²SCAN+rVV10 relaxation in a fixed cell, 6 runs (cell with vacuum): from 52 s (50 atoms, 6 k-points, 4 steps) to 5.3 min (80 atoms, 6 k-points, 6 steps) on 16 vCPUs (AMD EPYC), summing to 15 min.", "r²SCAN+rVV10 relaxation in a fixed cell (50 atoms, 6 k-points, cell with vacuum, 5 steps): 6 s on one H100 GPU.", "r²SCAN+rVV10 single point, 21 runs: from 16 s (20 atoms, 15 k-points, cell with vacuum) to 11 min (100 atoms, 21 k-points, cell with vacuum) on 16 vCPUs (AMD EPYC), summing to 53 min.", "r²SCAN+rVV10 single point, 4 runs: from 51 s (10 atoms, 112 k-points) to 2.0 min (50 atoms, 7 k-points, cell with vacuum) on 4 vCPUs, summing to 4.6 min.", "r²SCAN+rVV10 single point (20 atoms, 416 k-points): 8 s on one H100 GPU.", "r²SCAN+rVV10 single point with band energies, 2 runs (80 atoms, cell with vacuum): 3.8 min (8 k-points, bands at 11 k-points) and 5.0 min (7 k-points, bands at 15 k-points) on 16 vCPUs (AMD EPYC).", "r²SCAN+rVV10 single point with band energies, 2 runs (10 atoms, bands at 1 k-point): 12 s (64 k-points) and 14 s (100 k-points) on 4 vCPUs (AMD EPYC).", "HSE06 single point with band energies, 2 runs (10 atoms, 64 k-points, bands at 3 k-points): 56 to 66 s each on 16 vCPUs.", "HSE06 single point, 2 runs (cell with vacuum): 8.5 min (20 atoms, 15 k-points) and 59 min (50 atoms, 3 k-points) on 16 vCPUs (AMD EPYC).", "HSE06 single point (50 atoms, 4 k-points, cell with vacuum): 49 min on 32 vCPUs (AMD EPYC).", "Together these used 68 vCPU-hours and 15 s of an H100.", "These runs were for 5 cuts of its faces together."]}}